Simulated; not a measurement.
{"formula": "Ag2TeO4", "space_group": "Fddd", "property": "relaxed structure and formation energy", "method": {"name": "r²SCAN", "program": "our DFT code", "known_error": "On oxides and halides in our tests, it missed measured formation enthalpies by 0.07 eV per atom and volumes by 1% on average. Its competing phases and elements may have used any of our builds. Put on one zero, their energies agreed within 0.13 meV per atom in nine of ten, but about one magnetic run in fifty ended in another state."}, "notes": ["The hull is built from a list of measured and predicted phases of these elements, in the same method. Most of those were relaxed by a learned potential and then loosely by DFT, which in a few left the potential's cell as it was.", "In our tests the cohesive energies of 22 transition metals missed by 0.4 eV per atom on average, and a compound carries its elements' errors in proportion.", "The formation energy is relative to fcc Ag, trigonal Te and O₂ molecules.", "A real form can lie above another if it is made at high pressure or temperature. DFT can also misrank two forms, as r²SCAN puts rutile above anatase, and hcp Co above bcc.", "r²SCAN puts Cu's and Ag's filled d levels too high, so such a compound's gap is typically 0.8 to 1.5 eV too narrow, and can close."], "caution": "Some of these results are doubtful; see the notes after them.", "values": {"formation_energy_eV_per_atom": -0.559, "energy_above_hull_meV_per_atom": 120, "cohesive_energy_eV_per_atom": 3.33, "band_gap_eV": 0.0, "states_at_fermi_level_per_eV_per_atom": 0.04, "unenhanced_sommerfeld_coefficient_mJ_per_K2_per_mol_of_atoms": 0.1, "density_g_per_cm3": 6.27, "volume_Å3_per_atom": 15.42, "magnetic_order": "none", "formation_energy_with_spin_orbit_eV_per_atom": -0.548, "band_gap_with_spin_orbit_eV": 0.0, "states_at_fermi_level_with_spin_orbit_per_eV_per_atom": null, "dimensions_of_bonding": 3, "is_polar": false, "nearest_neighbours_Å": {"Te–O": 1.83, "Ag–O": 2.3}, "neighbours": {"Ag": "6 O (2 at 2.30, 2 at 2.49 and 2 at 2.82 Å) and 1 Ag at 3.16 Å", "Te": "4 O at 1.83 Å [TeO₄ tetrahedron, angles 105 to 112°]", "O": "1 Te at 1.83 Å and 3 Ag (1 at 2.30, 1 at 2.49 and 1 at 2.82 Å)"}, "lowest_mixture_of_other_formulas": [{"formula": "Ag2Te2O7", "space_group": "Imma", "share_of_atoms": 0.629, "formation_energy_eV_per_atom": -0.772, "structure_is_from": "the Materials Project"}, {"formula": "Ag6TeO6", "space_group": "R-3", "share_of_atoms": 0.371, "formation_energy_eV_per_atom": -0.48, "structure_is_by_analogy": true}], "energy_above_that_mixture_meV_per_atom": 104}, "structure": {"origin_choice": 2, "cell": {"a": 6.518, "b": 10.221, "c": 12.961}, "sites": [["Ag", "16f", 0.125, 0.4706, 0.125], ["Te", "8a", 0.125, 0.125, 0.125], ["O", "32h", 0.0336, 0.2655, 0.4538]], "relaxed_in": "r²SCAN", "before_relaxation": {"source": "a calculated one from the Alexandria database", "space_group": "Fddd", "origin_choice": 2, "cell": {"a": 6.411, "b": 11.338, "c": 12.956}, "sites": [["Ag", "16f", 0.125, 0.4414, 0.125], ["Te", "8a", 0.125, 0.125, 0.125], ["O", "32h", 0.0362, 0.2742, 0.4561]]}}, "notes_on_the_results": {"notes": ["DFT reaches this structure both by itself and after a learned potential has taken the relaxation's first steps. No distortion of lower symmetry was looked for, except any that an order of spins or orbitals brings, so the crystal may be unstable against one.", "The values with spin–orbit coupling rest on a further run, with no atom moved. All the others leave it out. In our tests on six compounds, our DFT code and VASP differed by 0.01 eV per atom on average in the coupling's effect on the formation energy. The states vary steeply with energy near the Fermi level, so their average can be far from the density at that level itself.", "The states at the Fermi level are averaged over about 0.1 eV. Its bands overlap so little that this average may be what gives it most of them, so they and the Sommerfeld coefficient are only rough.", "Through its 6 O, Ag shares edges with 4 Ag and 1 Te, and corners with 4 Ag (Ag–O–Ag 120°) and 4 Te. Through its 4 O, Te shares edges with 2 Ag, and corners with 8 Ag.", "The crystal lies 120 meV per atom above another structure of this formula, one from the Materials Project in space group C2/c. That structure has a formation energy of −0.679 eV per atom and 13.7 Å³ per atom, and is listed with 42 atoms in its primitive cell. On its own mesh of k-points, that structure's gap is 0.3 eV in r²SCAN (a full calculation, which looks between those k-points, may find it up to 1 eV narrower, or closed). The Materials Project or the COD lists a sample in that space group.", "The relaxed crystal is itself among the listed phases, one from the Materials Project, and the Materials Project or the COD lists a sample in its space group.", "No lower state came from starting with parallel or opposed spins.", "Any gap is under 0.05 eV, as the valence and conduction bands touch or nearly do. They are at most 0.02 eV apart.", "With spin–orbit coupling any gap is at most 0.02 eV."]}, "run_times": {"relaxation_and_ground_state": ["The learned potential PET-MAD, first guess at the structure, which DFT may not use (14 atoms): 12 s on 4 vCPUs (AMD EPYC).", "Our DFT code, r²SCAN single point, 8 runs (14 atoms): from 10 s (96 k-points, light settings) to 25 s (96 k-points, spin-polarised, light settings) on 4 vCPUs (Intel Xeon), summing to 2.5 min.", "Our DFT code, r²SCAN single point, 4 runs: from 13 s (14 atoms, 96 k-points, spin-polarised, light settings) to 18 s (14 atoms, 432 k-points) on 16 vCPUs (Intel Xeon), summing to 63 s.", "Our DFT code, r²SCAN relaxation, 3 runs (14 atoms): from 14 s (192 k-points, 2 steps) to 34 s (192 k-points, 9 steps) on 16 vCPUs (Intel Xeon), summing to 72 s.", "Our DFT code, r²SCAN relaxation (14 atoms, 45 k-points, 6 steps): 19 s on 4 vCPUs (Intel Xeon).", "Our DFT code, r²SCAN single point with band energies, 3 runs (14 atoms, 192 k-points): from 15 s (bands at 60 k-points) to 34 s (bands at 638 k-points) on 16 vCPUs (Intel Xeon), summing to 73 s.", "Our DFT code, r²SCAN single point with density of states (14 atoms, 5×5×5 k-mesh, 10×10×10 k-mesh for the density of states): 12 s on 16 vCPUs (Intel Xeon).", "Our DFT code, r²SCAN+SOC single point with density of states (14 atoms, 5×5×5 k-mesh, 10×10×10 k-mesh for the density of states): 3.4 min on 16 vCPUs (Intel Xeon).", "Our DFT code, r²SCAN+SOC single point with band energies (14 atoms, 5×5×5 k-mesh, bands at 13 k-points): 15 s on 16 vCPUs (Intel Xeon).", "Together these used 2.1 vCPU-hours."]}}